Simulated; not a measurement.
{"formula": "ZrO2", "crystal": "monoclinic ZrO2", "space_group": "P2_1/c", "property": "how much a point defect lowers the lattice thermal conductivity", "of": {"defect": "Zn on Zr's site", "site": "4e (0.2237, 0.0419, 0.2903)", "charge": -2, "unpaired_electrons": 0, "guest's_distance_from_that_site_in_r²SCAN_Å": 0.13, "masses_amu": {"Zn": 65.4, "Zr": 91.2}, "1e20_per_cm3_as_percent_of_the_atoms": 0.12}, "series": ["Defects on Zr's site in monoclinic ZrO2, at a charge of −2, as scatterers of heat", "Zn on Zr's site in monoclinic ZrO2, at each charge, as a scatterer of heat", "Zn on Zr's site in different crystals, at a charge of −2, as a scatterer of heat"], "method": {"programs": "VASP 6.6.1 for the forces, phono3py 4.13 for three-phonon scattering and the Boltzmann equation, FourPhonon 1.3 for four-phonon scattering, and our own scripts for the sum over the three lowest branches, isotope scattering (by Tamura's formula), relaxations, force constants and T-matrix", "steps": ["The defect's spin and starting structure were taken from a separate search of ours in VASP, among several structures. By that search's energies in r²SCAN, set against HSE06's band edges, this is its stable charge for Fermi levels from 1.27 to 5.21 eV above the valence-band top, in a gap of 5.21 eV.", "It was relaxed in r²SCAN in supercells of 72 and 144 sites, and from r²SCAN's structure in HSE06 and in PBEsol in 72, each at that method's own lattice constants, in a uniform background charge. Its distances and stretching constants are given for the large supercell in r²SCAN, and for the small one in the other two.", "In each of those, force constants were calculated for the guest and its first neighbours, and for any far-moved or spin-bearing atoms and their neighbours, by moves of ±0.02 Å, with symmetry used for equivalent atoms. In r²SCAN's small supercell that was done for the nearest 14 atoms, out to about the second neighbours, and every method takes the outer ones' part from there. HSE06 and PBEsol take the change from the small supercell to the large one from r²SCAN. Further out, to about 9 Å, the change in the force constants comes from the defect's strain and the pure crystal's third-order constants.", "Each phonon's rate of scattering is the T-matrix's, which holds to all orders for one defect in an endless crystal (after Mingo and others, 2010). It's averaged over the defect's orientations, multiplied by the concentration, and added to the phonon's other rates. A rate that is given for a frequency is a weighted mean over the phonons within about 12% of it, each scaled to it as the fourth power (or within about 20% and as the square, for the pure crystal's). So near a sharp resonance it can be far from the rate at that very frequency. Mass and bonds interfere, so their separate parts don't add up to the whole. A resonance here is a frequency at which one scattering channel's phase shift rises through an odd multiple of π/2, where that channel scatters as strongly as it can. It may be sharp or very broad, and is counted only if the shift goes on by at least 0.1π before it falls back. The shifts are found with the crystal's spectrum smoothed over about 0.2% of its highest frequency, so a resonance that needs a sharper feature of that spectrum, such as a flat band's edge, isn't counted. In 200 tests on coarser grids of frequencies and wavevectors, 96% gave the same result within 3%. In the others the lowest resonance moved by up to 60%, or was found on only one grid.", "The pure crystal was relaxed in each method, at 0 K and with no thermal expansion. HSE06's was relaxed in r²SCAN with the hybrid's change in the forces and stress added, as found in a supercell of 72 atoms.", "Its harmonic force constants come from moving each atom by ±0.02 Å, in r²SCAN in a supercell of 144 atoms. HSE06's and PBEsol's are those, plus the method's own difference from r²SCAN in 72 atoms. Each supercell has one k-point, away from Γ, and a cutoff of 420 eV. The dipoles' long-range part has VASP's Born charges in PBEsol, and the electronic permittivity in r²SCAN from our DFT code. It's multiplied by 1.04 in HSE06 and 0.92 in PBEsol, as fitted to their distant force constants.", "Its third- and fourth-order constants were fitted to the forces in small, randomly shaken supercells, in r²SCAN and in PBEsol. HSE06 has no fit of its own. It takes r²SCAN's, with the third order multiplied by 1.03, the ratio of the two methods' cubic forces in one shaken supercell.", "The conductivity is the lattice's alone, with three-phonon, four-phonon and natural isotope scattering, and is a mean over directions unless one is named. Relaxation times were summed over a mesh of 2,197 wavevectors, except in the three lowest branches, which our own script summed over 6,000 distinct ones that crowd towards Γ. There the three- and four-phonon rates are interpolated, with the three-phonon ones near Γ calculated on meshes two and four times as fine. For longer waves than were calculated, both are taken to fall as the square of the frequency. What the full solution of the Boltzmann equation adds to the relaxation times' result was taken from a mesh of 125 wavevectors, and the tunnelling between branches was added."], "known_error": "This method missed our pass mark against measurements at 300 K. For 11 impurities that give few free carriers, r²SCAN's added thermal resistivity is typically off by a factor of 1.6, either way, where the mark was 1.5. The worst three are off by 2.5 to 3, and the conductivity itself typically by 22%. Of 21 pairs of their samples that differ clearly, 15 are in the right order. A twelfth impurity gave no result. No oxide is in that check. It's much worse for dopants that give free carriers. For five in Si, 3C-SiC and GaN, the measured added resistivity is typically four times r²SCAN's, and can be far more, probably because the carriers' own scattering is left out. So these values aren't those of a crystal with that many free carriers. The change in the force constants is cut off beyond the nearest atoms, in every method alike. Against r²SCAN's own forces for a frozen sound wave, on ten dopants, that put the bonds' part of the scattering off by about 10% in the middle of the acoustic band, and by a typical factor of 1.5 (2.7 at worst) at the lowest frequencies tested, either way. Against published calculations of 12 defects, r²SCAN's added resistivity is within 40% for nine. For three shallow dopants it's about two to four times smaller than theirs, which we haven't explained."}, "results": {"r²SCAN": {"mean_conductivity_at_300_K_without_free_carriers_W_per_m_K": {"pure": 10.9, "1e17 per cm³": 10.9, "1e18 per cm³": 10.8, "1e19 per cm³": 10.5, "1e20 per cm³": 8.69, "1e21 per cm³": 4.8}, "defects_per_cm3_that_lower_it_by": {"a tenth": 3.8e+19, "half": 6.8e+20}, "with_1e20_defects_per_cm3": {"fall_at_300_K_percent": 20, "added_thermal_resistivity_at_300_K_m_K_per_kW": 23, "conductivity_at_300_K_with_part_of_the_scattering_W_per_m_K": {"the change of mass alone": 10.8, "the change of the bonds alone": 8.43}, "other_conductivities_W_per_m_K": {"along a, at 300 K": {"pure": 10.6, "with_defects": 8.45}, "along b, at 300 K": {"pure": 12.6, "with_defects": 9.98}, "across a and b, at 300 K": {"pure": 9.39, "with_defects": 7.62}, "at 200 K": {"pure": 17.6, "with_defects": 12.3}, "at 400 K": {"pure": 8.03, "with_defects": 6.85}, "at 600 K": {"pure": 5.47, "with_defects": 4.97}, "with boundaries that limit free paths to 20 nm, at 300 K": {"pure": 5.2, "with_defects": 4.46}, "with boundaries that limit free paths to 100 nm, at 300 K": {"pure": 7.6, "with_defects": 6.08}, "with boundaries that limit free paths to 1000 nm, at 300 K": {"pure": 9.68, "with_defects": 7.61}}, "below_which_half_of_the_heat_is_carried_by_relaxation_times_at_300_K": {"frequency_THz": {"pure": 2.9}, "free_path_nm": {"pure": 27}}, "mean_scattering_rates_of_phonons_at_300_K_per_ns": {"1.5 THz": {"by_the_defects": 6.1, "by_their_mass_alone": 0.04, "by_their_bonds_alone": 6.9, "in_the_pure_crystal": 55}, "2 THz": {"by_the_defects": 25, "by_their_mass_alone": 0.13, "by_their_bonds_alone": 43, "in_the_pure_crystal": 85}, "3 THz": {"by_the_defects": 140, "by_their_mass_alone": 0.88, "by_their_bonds_alone": 140, "in_the_pure_crystal": 170}, "4 THz": {"by_the_defects": 110, "by_their_mass_alone": 3.1, "by_their_bonds_alone": 120, "in_the_pure_crystal": 270}, "6 THz": {"by_the_defects": 110, "by_their_mass_alone": 11, "by_their_bonds_alone": 120, "in_the_pure_crystal": 480}, "8 THz": {"by_the_defects": 130, "by_their_mass_alone": 12, "by_their_bonds_alone": 130, "in_the_pure_crystal": 680}}}, "lowest_resonance": {"frequency_THz": 2.7}, "the_guest's_neighbours": [{"to": "1 O", "distance_Å": 2.0, "stretching_constant_eV_per_Å2": 4.1}, {"to": "1 O", "distance_Å": 2.06, "stretching_constant_eV_per_Å2": 1.8}, {"to": "1 O", "distance_Å": 2.16, "stretching_constant_eV_per_Å2": -0.1}, {"to": "1 O", "distance_Å": 2.22, "stretching_constant_eV_per_Å2": 0.1}, {"to": "1 O", "distance_Å": 2.33, "stretching_constant_eV_per_Å2": -1.2}, {"to": "1 O", "distance_Å": 2.35, "stretching_constant_eV_per_Å2": -1.2}, {"to": "1 O", "distance_Å": 2.54, "stretching_constant_eV_per_Å2": -1.2}], "Zr's_neighbours_in_the_pure_crystal": [{"to": "1 O", "distance_Å": 2.06, "stretching_constant_eV_per_Å2": 6.4}, {"to": "1 O", "distance_Å": 2.07, "stretching_constant_eV_per_Å2": 5.7}, {"to": "1 O", "distance_Å": 2.15, "stretching_constant_eV_per_Å2": 3.5}, {"to": "2 O", "distance_Å": 2.17, "stretching_constant_eV_per_Å2": 3.2}, {"to": "1 O", "distance_Å": 2.26, "stretching_constant_eV_per_Å2": 1.2}, {"to": "1 O", "distance_Å": 2.26, "stretching_constant_eV_per_Å2": -0.1}], "principal_stiffnesses_against_moving_that_atom_alone_eV_per_Å2": {"Zn": [4.6, 6.9, 8.9], "Zr in the pure crystal": [21.6, 22.9, 23.0]}}, "HSE06": {"mean_conductivity_at_300_K_without_free_carriers_W_per_m_K": {"pure": 10.7, "1e17 per cm³": 10.7, "1e18 per cm³": 10.7, "1e19 per cm³": 10.4, "1e20 per cm³": 8.66, "1e21 per cm³": 4.88}, "defects_per_cm3_that_lower_it_by": {"a tenth": 4.1e+19, "half": 7.5e+20}, "with_1e20_defects_per_cm3": {"fall_at_300_K_percent": 19, "added_thermal_resistivity_at_300_K_m_K_per_kW": 22, "conductivity_at_300_K_with_part_of_the_scattering_W_per_m_K": {"the change of mass alone": 10.6, "the change of the bonds alone": 8.41}, "other_conductivities_W_per_m_K": {"along a, at 300 K": {"pure": 10.7, "with_defects": 8.62}, "along b, at 300 K": {"pure": 12.0, "with_defects": 9.62}, "across a and b, at 300 K": {"pure": 9.44, "with_defects": 7.76}, "at 200 K": {"pure": 17.5, "with_defects": 12.4}, "at 400 K": {"pure": 7.95, "with_defects": 6.84}, "at 600 K": {"pure": 5.42, "with_defects": 4.95}, "with boundaries that limit free paths to 20 nm, at 300 K": {"pure": 5.15, "with_defects": 4.45}, "with boundaries that limit free paths to 100 nm, at 300 K": {"pure": 7.5, "with_defects": 6.06}, "with boundaries that limit free paths to 1000 nm, at 300 K": {"pure": 9.53, "with_defects": 7.59}}, "below_which_half_of_the_heat_is_carried_by_relaxation_times_at_300_K": {"frequency_THz": {"pure": 2.9}, "free_path_nm": {"pure": 27}}, "mean_scattering_rates_of_phonons_at_300_K_per_ns": {"1.5 THz": {"by_the_defects": 5.2, "by_their_mass_alone": 0.038, "by_their_bonds_alone": 6.0, "in_the_pure_crystal": 54}, "2 THz": {"by_the_defects": 22, "by_their_mass_alone": 0.12, "by_their_bonds_alone": 39, "in_the_pure_crystal": 86}, "3 THz": {"by_the_defects": 140, "by_their_mass_alone": 0.83, "by_their_bonds_alone": 130, "in_the_pure_crystal": 170}, "4 THz": {"by_the_defects": 110, "by_their_mass_alone": 3.0, "by_their_bonds_alone": 110, "in_the_pure_crystal": 280}, "6 THz": {"by_the_defects": 110, "by_their_mass_alone": 11, "by_their_bonds_alone": 110, "in_the_pure_crystal": 490}, "8 THz": {"by_the_defects": 130, "by_their_mass_alone": 12, "by_their_bonds_alone": 130, "in_the_pure_crystal": 690}}}, "lowest_resonance": {"frequency_THz": 2.7}, "the_guest's_neighbours": [{"to": "1 O", "distance_Å": 2.0, "stretching_constant_eV_per_Å2": 4.0}, {"to": "1 O", "distance_Å": 2.05, "stretching_constant_eV_per_Å2": 2.1}, {"to": "1 O", "distance_Å": 2.16, "stretching_constant_eV_per_Å2": 0.0}, {"to": "1 O", "distance_Å": 2.2, "stretching_constant_eV_per_Å2": 0.3}, {"to": "2 O", "distance_Å": 2.35, "stretching_constant_eV_per_Å2": -1.4}, {"to": "1 O", "distance_Å": 2.56, "stretching_constant_eV_per_Å2": -1.2}], "Zr's_neighbours_in_the_pure_crystal": [{"to": "1 O", "distance_Å": 2.05, "stretching_constant_eV_per_Å2": 6.2}, {"to": "1 O", "distance_Å": 2.06, "stretching_constant_eV_per_Å2": 5.4}, {"to": "3 O", "distance_Å": 2.15, "stretching_constant_eV_per_Å2": 3.3}, {"to": "1 O", "distance_Å": 2.25, "stretching_constant_eV_per_Å2": 1.0}, {"to": "1 O", "distance_Å": 2.26, "stretching_constant_eV_per_Å2": -0.5}], "principal_stiffnesses_against_moving_that_atom_alone_eV_per_Å2": {"Zn": [4.7, 7.1, 8.9], "Zr in the pure crystal": [22.1, 23.4, 23.7]}}, "PBEsol": {"mean_conductivity_at_300_K_without_free_carriers_W_per_m_K": {"pure": 10.8, "1e17 per cm³": 10.8, "1e18 per cm³": 10.8, "1e19 per cm³": 10.5, "1e20 per cm³": 8.56, "1e21 per cm³": 4.67}, "defects_per_cm3_that_lower_it_by": {"a tenth": 3.6e+19, "half": 6.3e+20}, "with_1e20_defects_per_cm3": {"fall_at_300_K_percent": 21, "added_thermal_resistivity_at_300_K_m_K_per_kW": 25, "conductivity_at_300_K_with_part_of_the_scattering_W_per_m_K": {"the change of mass alone": 10.8, "the change of the bonds alone": 8.33}, "other_conductivities_W_per_m_K": {"along a, at 300 K": {"pure": 10.4, "with_defects": 8.23}, "along b, at 300 K": {"pure": 12.8, "with_defects": 9.97}, "across a and b, at 300 K": {"pure": 9.34, "with_defects": 7.48}, "at 200 K": {"pure": 17.9, "with_defects": 12.2}, "at 400 K": {"pure": 7.98, "with_defects": 6.75}, "at 600 K": {"pure": 5.42, "with_defects": 4.89}, "with boundaries that limit free paths to 20 nm, at 300 K": {"pure": 5.16, "with_defects": 4.4}, "with boundaries that limit free paths to 100 nm, at 300 K": {"pure": 7.55, "with_defects": 5.97}, "with boundaries that limit free paths to 1000 nm, at 300 K": {"pure": 9.64, "with_defects": 7.47}}, "below_which_half_of_the_heat_is_carried_by_relaxation_times_at_300_K": {"frequency_THz": {"pure": 2.8}, "free_path_nm": {"pure": 28}}, "mean_scattering_rates_of_phonons_at_300_K_per_ns": {"1.5 THz": {"by_the_defects": 7.7, "by_their_mass_alone": 0.042, "by_their_bonds_alone": 8.9, "in_the_pure_crystal": 55}, "2 THz": {"by_the_defects": 34, "by_their_mass_alone": 0.14, "by_their_bonds_alone": 63, "in_the_pure_crystal": 86}, "3 THz": {"by_the_defects": 130, "by_their_mass_alone": 0.94, "by_their_bonds_alone": 130, "in_the_pure_crystal": 170}, "4 THz": {"by_the_defects": 110, "by_their_mass_alone": 3.1, "by_their_bonds_alone": 120, "in_the_pure_crystal": 270}, "6 THz": {"by_the_defects": 120, "by_their_mass_alone": 10, "by_their_bonds_alone": 120, "in_the_pure_crystal": 480}, "8 THz": {"by_the_defects": 130, "by_their_mass_alone": 12, "by_their_bonds_alone": 130, "in_the_pure_crystal": 710}}}, "lowest_resonance": {"frequency_THz": 2.6}, "the_guest's_neighbours": [{"to": "1 O", "distance_Å": 2.0, "stretching_constant_eV_per_Å2": 4.1}, {"to": "1 O", "distance_Å": 2.05, "stretching_constant_eV_per_Å2": 2.1}, {"to": "1 O", "distance_Å": 2.15, "stretching_constant_eV_per_Å2": 0.2}, {"to": "1 O", "distance_Å": 2.2, "stretching_constant_eV_per_Å2": 0.3}, {"to": "1 O", "distance_Å": 2.32, "stretching_constant_eV_per_Å2": -1.2}, {"to": "1 O", "distance_Å": 2.35, "stretching_constant_eV_per_Å2": -1.2}, {"to": "1 O", "distance_Å": 2.52, "stretching_constant_eV_per_Å2": -1.1}], "Zr's_neighbours_in_the_pure_crystal": [{"to": "1 O", "distance_Å": 2.05, "stretching_constant_eV_per_Å2": 6.1}, {"to": "1 O", "distance_Å": 2.06, "stretching_constant_eV_per_Å2": 5.7}, {"to": "1 O", "distance_Å": 2.15, "stretching_constant_eV_per_Å2": 3.6}, {"to": "1 O", "distance_Å": 2.15, "stretching_constant_eV_per_Å2": 3.3}, {"to": "1 O", "distance_Å": 2.17, "stretching_constant_eV_per_Å2": 3.3}, {"to": "1 O", "distance_Å": 2.23, "stretching_constant_eV_per_Å2": 1.7}, {"to": "1 O", "distance_Å": 2.25, "stretching_constant_eV_per_Å2": 0.0}], "principal_stiffnesses_against_moving_that_atom_alone_eV_per_Å2": {"Zn": [4.3, 6.6, 8.5], "Zr in the pure crystal": [21.0, 22.5, 22.7]}}}, "agreement": "At 300 K, 1e20 of these defects per cm³ lower the mean conductivity by 20% in r²SCAN, 19% in HSE06 and 21% in PBEsol. So the methods agree closely on the added resistivity, whose largest value is 1.12 times the smallest. Beside that of the Zr that it replaces, the guest's mean stiffness is 70% lower in r²SCAN, 70% lower in HSE06 and 71% lower in PBEsol. In every method the change of the bonds alone scatters more than that of mass. The lowest resonance is at 2.7 THz in r²SCAN, 2.7 THz in HSE06 and 2.6 THz in PBEsol.", "structure": {"host": {"cell_in_Å": {"r²SCAN": {"a": 5.153, "b": 5.229, "c": 5.327, "β": 99.356}, "HSE06": {"a": 5.146, "b": 5.204, "c": 5.318, "β": 99.431}, "PBEsol": {"a": 5.128, "b": 5.215, "c": 5.293, "β": 99.557}}, "sites_in_r²SCAN": [["Zr", "4e", 0.2237, 0.0419, 0.2903], ["O", "4e", 0.0506, 0.7425, 0.5215], ["O", "4e", 0.4302, 0.1654, 0.6567]], "starting_structure": "a measured one from the Crystallography Open Database"}, "the_guest's_place_in_r²SCAN_as_fractions_of_the_cell": [0.246, 0.027, 0.293], "nearby_atoms_in_r²SCAN_in_Å_from_the_guest_with_x_along_a_and_y_in_the_plane_of_a_and_b": [["Zn", 0.0, 0.0, 0.0], ["O", 1.69, -1.03, 0.28], ["O", 1.03, 1.63, -0.72], ["O", -0.78, -1.39, -1.45], ["O", 0.65, 0.72, 2.0], ["O", -1.24, -1.55, 1.22], ["O", -1.74, 1.22, 1.01], ["O", -1.36, 1.22, -1.76], ["Zr", 2.34, -0.36, 2.17], ["Zr", -2.31, -2.49, -0.44], ["Zr", -0.53, 2.21, 2.58], ["Zr", 0.31, 2.22, -2.61], ["Zr", -2.73, -0.34, 2.16], ["Zr", -2.3, 2.63, -0.43]]}, "notes": {"on all the methods": ["These values are for this defect alone, spread at random, with no clusters or precipitates. The higher concentrations may be far more than the crystal can dissolve.", "A charged defect comes with free carriers or with other defects that balance its charge, and their own scattering is left out, as is any heat that carriers conduct. For a shallow dopant, the free carriers can scatter more than the dopant does.", "The charge's pull on the ions is included only within the supercell. In 16 tests in r²SCAN, carrying it on to 11 Å by Coulomb's law typically raised the added resistivity by about 10% (from −4 to +21%), so it's probably a little low here, unless other charges screen that pull. The rates at the lowest frequencies typically rose by half, and at most nearly threefold, while some others fell. In 56 more tests it moved the lowest resonance by over 10% in about a tenth, and at most by a factor of two.", "Spin–orbit coupling is left out.", "In r²SCAN, the added resistivity at 1e20 per cm³ changes by 1.3% without the finest mesh of wavevectors, by relaxation times, and by 3.1% if the second neighbours' own force constants come from the strain alone.", "One of the pure crystal's shear moduli can be found from its long waves in two ways, which elasticity requires to agree. As speeds of sound, they differ by 9% in r²SCAN, probably from errors in the supercell's most distant force constants. ", "The fit of r²SCAN's third-order constants leaves 11% of the cubic forces unexplained, against 3 to 6% in most of our crystals, so the pure crystal's scattering is less sure.", "The pure crystal's own force constants and scattering rates were calculated once beforehand, in 842 core-hours, which the runs below leave out.", "VASP prints its BRMIX warning once in a charged cell's first, rough run, since that starts from neutral atoms' density. That one is harmless."]}, "run_times": ["r²SCAN relaxation in VASP (72 atoms): 1,402 s on 16 vCPUs (Intel Xeon).", "r²SCAN force constants in VASP, 3 runs (72 atoms): 1,886 to 3,250 s each on 16 vCPUs (AMD EPYC, Intel Xeon).", "the change in the force constants, and the supercell's stability, 4 runs: 1 to 2 s each on 4 vCPUs (AMD EPYC, Intel Xeon).", "r²SCAN relaxation in VASP, 2 runs (144 atoms): 310 to 3,047 s each on 32 vCPUs (Intel Xeon).", "r²SCAN force constants in VASP, 8 runs (144 atoms): 1,178 to 2,333 s each on 32 vCPUs (AMD EPYC, Intel Xeon).", "the T-matrix, and the Boltzmann equation in phono3py, 3 runs: 201 to 214 s each on 16 vCPUs (AMD EPYC).", "the scattering's phase shifts, for any resonances, 3 runs: 51 to 56 s each on 16 vCPUs (AMD EPYC).", "HSE06 relaxation in VASP (72 atoms): 2,229 s on 32 vCPUs (AMD EPYC).", "HSE06 force constants in VASP, 4 runs (72 atoms): 1,793 to 4,835 s each on 32 vCPUs (AMD EPYC, Intel Xeon).", "PBEsol relaxation in VASP (72 atoms): 202 s on 16 vCPUs (AMD EPYC).", "PBEsol force constants in VASP (72 atoms): 1,252 s on 16 vCPUs (Intel Xeon)."]}